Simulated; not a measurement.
{"formula": "InGa5Sn", "space_group": "P4/mmm", "property": "relaxed structure and formation energy", "method": {"name": "r²SCAN", "program": "dft", "known_error": "On alloys and other crystals with few anions or none in our tests, it missed measured formation enthalpies by 0.05 eV per atom and volumes by 1.5% on average. Its competing phases and elements may have used any of our builds. Put on one zero, their energies agreed within 0.13 meV per atom in nine of ten, but about one magnetic run in fifty ended in another state."}, "notes": ["A learned potential took the relaxation's first steps, and DFT finished it. No distortion of lower symmetry was looked for, except any that an order of spins or orbitals brings, so the crystal may be unstable against one.", "The values with spin–orbit coupling rest on a further run, with no atom moved. All the others leave it out.", "The hull is built from a list of measured and predicted phases of these elements, in the same method. Most of those were relaxed by a learned potential and then loosely by DFT, which in a few left the potential's cell as it was.", "The states at the Fermi level are averaged over about 0.1 eV.", "A label such as Ga1 counts that element's sites, in the structure's order.", "The formation energy is relative to tetragonal In, α-Ga and grey Sn.", "Our list of phases has no other structure of this formula, so none was compared.", "r²SCAN puts grey tin, the reference for Sn, about 0.1 eV per atom too far below white tin, the metal (against the real difference in Mehl et al., arXiv:2010.07168). So a metal's formation energy can be about 0.1 eV too high for each Sn atom, as our fit to measured intermetallics also finds, with a wide scatter. That changes its energy above the hull only where elemental Sn is a competing phase."], "structure": {"cell": {"a": 4.048, "c": 9.131}, "sites": [["In", "1a", 0, 0, 0], ["Ga", "1c", 0.5, 0.5, 0], ["Ga", "4i", 0, 0.5, 0.2631], ["Sn", "1d", 0.5, 0.5, 0.5]], "relaxed_in": "r²SCAN", "before_relaxation": {"source": "a calculated one from the Alexandria database", "space_group": "P4/mmm", "cell": {"a": 4.153, "c": 9.071}, "sites": [["In", "1a", 0, 0, 0], ["Ga", "1c", 0.5, 0.5, 0], ["Ga", "4i", 0, 0.5, 0.2587], ["Sn", "1d", 0.5, 0.5, 0.5]]}}, "values": {"formation_energy_eV_per_atom": 0.169, "energy_above_hull_meV_per_atom": 169, "cohesive_energy_eV_per_atom": 2.67, "band_gap_eV": 0.0, "states_at_fermi_level_per_eV_per_atom": 0.4, "unenhanced_sommerfeld_coefficient_mJ_per_K2_per_mol_of_atoms": 0.95, "density_g_per_cm3": 6.46, "volume_Å3_per_atom": 21.38, "magnetic_order": "none", "formation_energy_with_spin_orbit_eV_per_atom": 0.17, "band_gap_with_spin_orbit_eV": 0.0, "states_at_fermi_level_with_spin_orbit_per_eV_per_atom": 0.41, "dimensions_of_bonding": 3, "is_polar": false, "nearest_neighbours_Å": {"Ga–Ga": 2.86, "In–Ga": 2.86, "Ga–Sn": 2.96}, "neighbours": {"In": "12 Ga (4 at 2.86 and 8 at 3.14 Å) [cuboctahedron]", "Ga1": "4 In at 2.86 Å and 8 Ga at 3.14 Å [cuboctahedron]", "Ga2": "6 Ga (4 at 2.86 and 2 at 3.14 Å), 2 Sn at 2.96 Å and 2 In at 3.14 Å", "Sn": "8 Ga at 2.96 Å"}, "lowest_mixture_of_other_formulas": [{"formula": "Ga", "share_of_atoms": 0.714}, {"formula": "In", "share_of_atoms": 0.143}, {"formula": "Sn", "share_of_atoms": 0.143}], "energy_above_that_mixture_meV_per_atom": 169}, "notes_on_the_results": {"notes": ["No moments survive from a start with parallel spins."]}, "run_times": {"relaxation_and_ground_state": ["The learned potential PET-MAD, first guess at the structure, which DFT may not use (7 atoms): 16 s on 4 vCPUs (AMD EPYC).", "r²SCAN single point, 3 runs (7 atoms): from 8 s (216 k-points, light settings) to 13 s (216 k-points, spin-polarised, light settings) on 4 vCPUs, summing to 34 s.", "r²SCAN relaxation (7 atoms, 294 k-points, 8 steps): 47 s on 4 vCPUs (Intel Xeon).", "r²SCAN relaxation (7 atoms, 576 k-points, 12 steps): 16 s on 16 vCPUs (AMD EPYC).", "r²SCAN single point with band energies (7 atoms, 294 k-points, bands at 148 k-points): 22 s on 4 vCPUs (Intel Xeon).", "r²SCAN single point with density of states (7 atoms, 128 k-points, 1,024-point k-mesh for the density of states): 20 s on 4 vCPUs (Intel Xeon).", "r²SCAN+SOC single point with density of states (7 atoms, 128 k-points, 1,024-point k-mesh for the density of states): 12 s on 16 vCPUs (AMD EPYC).", "Together these used 17 vCPU-minutes."]}}